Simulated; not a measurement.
{"formula": "MgFe2O4", "space_group": "Imma", "property": "relaxed structure and ground state", "method": {"name": "r²SCAN+rVV10", "program": "dft", "in_general": "The crystal is relaxed with density functional theory in a plane-wave PAW code, using r²SCAN+rVV10, with spin. That is r²SCAN, a meta-GGA functional, with the nonlocal rVV10 term for dispersion forces. DFT starts from a learned potential's guess (PET-MAD or PET-OMat) where that lies near the starting structure, and from the starting structure too where the guess goes far. A few collinear magnetic orders are tried wherever a moment survives, and the relaxation keeps the starting symmetry unless such an order lowers it. All this is at 0 K, for perfectly ordered crystals, without zero-point energy, spin–orbit coupling or a Hubbard U.", "caveats": ["The real crystal is a cubic spinel that is mostly inverse, with Mg and Fe mixed on the octahedral sites. This is an ordered model of the wholly inverse one, in Imma, whose a and b axes lie at 45° to the cube's."]}, "structure": {"cell": {"a": 5.876, "b": 5.91, "c": 8.308}, "sites": [["Mg", "4a", 0, 0, 0], ["Fe", "4c", 0.25, 0.25, 0.25], ["Fe", "4e", 0, 0.25, 0.6205], ["O", "8h", 0, 0.0125, 0.2492], ["O", "8i", 0.2414, 0.25, 0.0125]], "relaxed_in": "r²SCAN+rVV10", "starting_structure": "a guess, made by putting its elements into the structure of NiFe2O4 from the Materials Project", "before_relaxation": {"space_group": "Imma", "cell": {"a": 5.936, "b": 5.939, "c": 8.341}, "sites": [["Mg", "4a", 0, 0, 0], ["Fe", "4c", 0.25, 0.25, 0.25], ["Fe", "4e", 0, 0.25, 0.6225], ["O", "8h", 0, 0.0135, 0.2477], ["O", "8i", 0.2404, 0.25, 0.0084]]}}, "values": {"volume_Å3_per_atom": 10.31, "density_g_per_cm3": 4.6, "formation_energy_eV_per_atom": -2.115, "cohesive_energy_eV_per_atom": 5.41, "band_gap_eV": 0.73, "least_direct_gap_eV": 1.22, "magnetic_order": "ferrimagnetic", "net_spin_moment_μB_per_formula_unit": 0.0, "largest_atomic_spin_moment_μB": 3.79}, "notes_on_the_results": {"notes": ["Relaxed MgFe₂O₄: space group Imma, 14 atoms in the primitive cell, 10.31 Å³ per atom, 4.60 g/cm³", "Neighbours: Mg has 6 O (4 at 2.05 and 2 at 2.07 Å) [MgO₆ octahedron, angles 86 to 94°]. Fe1 has 6 O (2 at 1.97 and 4 at 2.03 Å) [FeO₆ octahedron]. Fe2 has 4 O (2 at 1.88 and 2 at 1.89 Å) [FeO₄ tetrahedron]. O1 has 3 Fe (1 at 1.89 and 2 at 2.03 Å) and 1 Mg at 2.07 Å. O2 has 2 Fe at 1.88 and 1.97 Å and 2 Mg at 2.05 Å. The shortest Fe–Fe distance is 2.94 Å, Mg–Fe 2.94 Å and Mg–Mg 2.96 Å.", "Formation energy: −2.115 eV per atom, from hcp Mg (space group P6_3/mmc), ferromagnetic bcc Fe (space group Im-3m) and O₂ molecules.", "Magnetism: ferrimagnetic, with no net moment. Spins are parallel out to 2.94 Å, and opposed in all of the Fe1–Fe2 pairs at 3.41 Å and in all at 3.47 Å. The moments within atomic spheres, whose radii are about 0.4 of each atom's shortest bond and so grow with it, are Fe1 3.79, Fe2 −3.61, O1 0.05, O2 −0.05 μB.", "This is the lowest state found from 13 collinear starts. On the structure relaxed from parallel spins, rougher runs with fewer k-points give the states these energies in meV per Fe, by the share of pairs that are opposed: this order (none of Fe1–Fe1 at 2.97 Å, all of Fe1–Fe2 at 3.43 Å, all at 3.49 Å and none of Fe2–Fe2 at 3.57 Å), −300; none of Fe1–Fe1 at 2.97 Å, all of Fe1–Fe2 at 3.43 Å, half at 3.49 Å and half of Fe2–Fe2 at 3.57 Å, −226; none of Fe1–Fe1 at 2.97 Å, none of Fe1–Fe2 at 3.43 Å, all at 3.49 Å and all of Fe2–Fe2 at 3.57 Å, −199; all of Fe1–Fe1 at 2.97 Å, half of Fe1–Fe2 at 3.43 Å, half at 3.49 Å and none of Fe2–Fe2 at 3.57 Å, −175; parallel, 0. With each relaxed and with the full k-points, this state lies 323 meV per Fe below parallel spins. The list leaves out further states, from −172 up.", "Band gap (r²SCAN+rVV10): 0.73 eV, from the top of the valence bands at Γ in the spin of the positive moments to the bottom of the conduction bands at Γ in the other. The least direct gap within one spin is 1.22 eV, at Γ."]}, "run_times": {"this_calculation": ["The learned potential PET-OMat, first guess at the structure, which DFT may not use (14 atoms): 10 s on 4 vCPUs (AMD EPYC).", "r²SCAN+rVV10 single point, 9 runs (14 atoms): from 5 s (72 k-points, light settings) to 18 s (72 k-points, spin-polarised, light settings) on 4 vCPUs, summing to 1.7 min.", "r²SCAN+rVV10 single point, 10 runs (spin-polarised): from 6 s (28 atoms, 36 k-points, light settings) to 18 s (28 atoms, 54 k-points, light settings) on 16 vCPUs, summing to 1.9 min.", "r²SCAN+rVV10 relaxation, 2 runs (14 atoms, 5×5×5 k-mesh, spin-polarised): 11 s (5 steps) and 31 s (7 steps) on 16 vCPUs (Intel Xeon).", "r²SCAN+rVV10 single point with band energies, 2 runs (14 atoms, 300 k-points, spin-polarised): 9 s (bands at 4 k-points) and 16 s (bands at 154 k-points) on 16 vCPUs.", "Together these used 55 vCPU-minutes."]}}